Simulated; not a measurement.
{"formula": "CaCuScTe2Se", "space_group": "Cmcm", "property": "spin–orbit splittings at the band edges", "method": {"name": "r²SCAN with spin–orbit coupling", "program": "dft", "known_error": "In our tests on 11 semiconductors with no atom heavier than tellurium, r²SCAN's split-off energies were typically 5% under the measured ones (in Carrier and Wei, arXiv:cond-mat/0403409), while its gaps are usually too narrow, and its spin splittings have had only one test against measurement (Sakano et al., arXiv:1205.3005)."}, "notes": ["The bands, and so the gap, were made self-consistent with spin–orbit coupling, with no atom moved.", "The crystal has an inversion, which with time reversal keeps every level twofold, so no band's spins are split.", "Coordinates of k are in the reciprocal axes of the conventional cell.", "The remaining notes are on the crystal's structure and ground state.", "r²SCAN puts Cu's and Ag's filled d levels too high, so such a compound's gap is typically 0.6 to 1.1 eV too narrow, and can close.", "With spin–orbit coupling a gap in r²SCAN is usually too narrow, so it needn't be nearer the real one than the gap without."], "caution": "Some of these results are doubtful; see the notes after them.", "structure": {"cell": {"a": 4.108, "b": 13.896, "c": 10.37}, "sites": [["Ca", "4c", 0, 0.2659, 0.25], ["Cu", "4c", 0, 0.5212, 0.25], ["Sc", "4a", 0, 0, 0], ["Te", "8f", 0, 0.357, 0.5606], ["Se", "4c", 0, 0.9244, 0.25]], "relaxed_in": "r²SCAN", "starting_structure": "a calculated one from the Open Quantum Materials Database"}, "values": {"r²SCAN_gap_without_the_coupling_eV": 0.58, "r²SCAN_gap_with_the_coupling_eV": 0.42, "valence_top_at": "Γ", "conduction_bottom_at": "zone-boundary point k = (0, 1, 0)", "valence_spin_splitting_meV": 0, "valence_spin_splitting_coefficient_α_eV_Å": 0, "conduction_spin_splitting_meV": 0, "conduction_spin_splitting_coefficient_α_eV_Å": 0}, "ground_state": {"method": "r²SCAN", "program": "dft", "energy_above_hull_meV_per_atom": 53, "magnetic_order": "none"}, "notes_on_the_results": {"notes": ["Without the coupling, the valence edge at Γ has three levels within 237 meV. With it, the second pair of levels there lies 119 meV lower than the first, and the third 485 meV lower. The closest fit to one threefold level has a split-off energy of 376 meV. That doesn't count as a value, since without the coupling another level lies only 193 meV beyond them, and may be among those pairs.", "Without the coupling, the conduction edge isn't a threefold level that lies clear of the other bands, so it gets no split-off energy."]}, "run_times": {"this_property": ["r²SCAN+SOC single point with band energies (12 atoms, 81 k-points, with a search for the band edges over many further k-points): 24 s on 16 vCPUs (AMD EPYC)."]}}